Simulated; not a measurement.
{"formula": "Zr2Fe5SiB2", "space_group": "Pm", "property": "relaxed structure and formation energy", "method": {"name": "r²SCAN", "program": "dft", "known_error": "On magnetic metals in our tests, it missed measured formation enthalpies by 0.08 eV per atom and volumes by 2% on average. Its competing phases and elements may have used any of our builds. Put on one zero, their energies agreed within 0.13 meV per atom in nine of ten, but about one magnetic run in fifty ended in another state."}, "notes": ["A learned potential took the relaxation's first steps, and DFT finished it. No distortion of lower symmetry was looked for, except any that an order of spins or orbitals brings, so the crystal may be unstable against one.", "The hull is built from a list of measured and predicted phases of these elements, in the same method. Most of those were relaxed by a learned potential and then loosely by DFT, which in a few left the potential's cell as it was.", "In our tests the cohesive energies of 22 transition metals missed by 0.4 eV per atom on average, and a compound carries its elements' errors in proportion.", "The states at the Fermi level are averaged over about 0.1 eV.", "A label such as Zr1 counts that element's sites, in the structure's order.", "Our list of phases has no other structure of this formula, so none was compared.", "r²SCAN puts the magnetic metals Cr, Fe and Co too low in energy beside many of their compounds, so one that has been made can seem unstable, most of all where that element is among its competing phases. In our tests, the formation energies of CoSb, Co₂P, Zr₂Co, HfCo₂, FeGe, FeSi and Cr₃Si lay about 0.1 to 0.2 eV per atom above measured ones, but those of Pt's alloys with Cr or Fe (CrPt₃, FePt, FePt₃ and Fe₃Pt) lay about as far below.", "r²SCAN can give a metal moments that are too large, or that the real one lacks, and can choose the wrong order."], "caution": "Some of these results are doubtful; see the notes after them.", "structure": {"cell": {"a": 8.59, "b": 3.05, "c": 8.78, "beta": 90.23}, "sites": [["Zr", "1a", 0, 0, 0], ["Zr", "1a", 0.1293, 0, 0.5106], ["Zr", "1a", 0.4912, 0, 0.163], ["Zr", "1a", 0.6291, 0, 0.6592], ["Fe", "1b", 0.0203, 0.5, 0.2617], ["Fe", "1b", 0.0907, 0.5, 0.7665], ["Fe", "1b", 0.2516, 0.5, 0.0497], ["Fe", "1b", 0.3056, 0.5, 0.3343], ["Fe", "1b", 0.3735, 0.5, 0.6194], ["Fe", "1b", 0.5347, 0.5, 0.9057], ["Fe", "1b", 0.5877, 0.5, 0.4021], ["Fe", "1b", 0.7573, 0.5, 0.1262], ["Fe", "1b", 0.8092, 0.5, 0.8373], ["Fe", "1b", 0.8718, 0.5, 0.5538], ["Si", "1a", 0.31, 0, 0.8328], ["Si", "1a", 0.8036, 0, 0.3483], ["B", "1a", 0.1944, 0, 0.211], ["B", "1a", 0.4249, 0, 0.4567], ["B", "1a", 0.6987, 0, 0.9612], ["B", "1a", 0.9274, 0, 0.7131]], "relaxed_in": "r²SCAN", "before_relaxation": {"source": "a calculated one from the Alexandria database", "space_group": "P4/mbm", "cell": {"a": 8.781, "c": 2.946}, "sites": [["Zr", "4g", 0.1765, 0.6765, 0], ["Fe", "2c", 0, 0.5, 0.5], ["Fe", "8j", 0.0664, 0.2156, 0.5], ["Si", "2a", 0, 0, 0], ["B", "4g", 0.3791, 0.8791, 0]]}}, "values": {"formation_energy_eV_per_atom": -0.302, "energy_above_hull_meV_per_atom": 229, "cohesive_energy_eV_per_atom": 5.48, "band_gap_eV": 0.0, "states_at_fermi_level_per_eV_per_atom": 0.39, "unenhanced_sommerfeld_coefficient_mJ_per_K2_per_mol_of_atoms": 0.91, "density_g_per_cm3": 7.38, "volume_Å3_per_atom": 11.5, "magnetic_order": "ferrimagnetic", "kind_of_order_is_decided_in_this_method": false, "net_moment_μB_per_formula_unit": 2.8, "dimensions_of_bonding": 3, "is_polar": true, "nearest_neighbours_Å": {"Fe–B": 2.1, "Fe–Si": 2.43, "Zr–B": 2.49}, "neighbours": {"Zr1 and Zr3": "3 B at 2.49 to 2.64 Å, 10 Fe at 2.65 to 2.81 Å, 1 Si at 3.05 to 3.13 Å and 2 Zr at 3.05 Å", "Zr2 and Zr4": "3 B at 2.49 to 2.72 Å, 10 Fe at 2.65 to 2.82 Å, 2 Zr at 3.05 Å and 2 Si at 3.12 to 3.22 Å", "Fe1, Fe2, Fe3, Fe5, Fe6, Fe7, Fe8 and Fe10": "2 B at 2.12 to 2.18 Å (89 to 92° apart), 2 Si at 2.43 to 2.54 Å, 4 Fe at 2.44 to 2.87 Å and 4 Zr at 2.67 to 2.82 Å", "Fe4 and Fe9": "4 B at 2.10 to 2.13 Å, 4 Fe at 2.44 to 2.58 Å and 4 Zr at 2.65 to 2.67 Å", "Si1": "8 Fe (2 at 2.48, 4 at 2.49 and 2 at 2.54 Å), 4 Zr at 3.05 to 3.29 Å and 2 Si at 3.05 Å", "Si2": "8 Fe at 2.43 to 2.53 Å, 2 Si at 3.05 Å and 3 Zr (1 at 3.12 and 2 at 3.13 Å)", "B1, B2, B3 and B4": "6 Fe at 2.10 to 2.18 Å and 3 Zr at 2.49 to 2.72 Å"}, "lowest_mixture_of_other_formulas": [{"formula": "Fe", "share_of_atoms": 0.4}, {"formula": "ZrB2", "space_group": "P6/mmm", "share_of_atoms": 0.3, "formation_energy_eV_per_atom": -1.063, "structure_is_from": "the Materials Project"}, {"formula": "ZrFeSi", "space_group": "Pnma", "share_of_atoms": 0.3, "formation_energy_eV_per_atom": -0.705, "structure_is_from": "the Materials Project"}], "energy_above_that_mixture_meV_per_atom": 229}, "notes_on_the_results": {"notes": ["The crystal's relaxation began in space group P4/mbm with 20 atoms in the primitive cell, and didn't keep that symmetry.", "The formation energy is relative to ω-Zr (lower in r²SCAN than its usual form), ferromagnetic bcc Fe, diamond Si and α-rhombohedral B.", "The magnetic order is undecided, since the lowest states are too close to rank with confidence."]}, "run_times": {"relaxation_and_ground_state": ["The learned potential PET-OMat, first guess at the structure, which DFT may not use (20 atoms): 10 s on 4 vCPUs (AMD EPYC).", "r²SCAN single point, 8 runs (20 atoms): from 10 s (144 k-points, light settings) to 29 s (40 k-points, spin-polarised) on 4 vCPUs (AMD EPYC), summing to 2.6 min.", "r²SCAN single point, 89 runs (spin-polarised): from 8 s (20 atoms, 126 k-points, light settings) to 5.8 min (20 atoms, 144 k-points, light settings) on 16 vCPUs, summing to 79 min.", "r²SCAN relaxation, 11 runs (spin-polarised): from 18 s (20 atoms, 162 k-points, 6 steps) to 6.8 min (20 atoms, 162 k-points, 16 steps) on 16 vCPUs, summing to 15 min.", "r²SCAN single point, 7 runs (spin-polarised, light settings): from 40 s (40 atoms, 72 k-points) to 9.3 min (20 atoms, 144 k-points) on 16 vCPUs, summing to 36 min.", "r²SCAN single point, 2 runs (20 atoms, spin-polarised, light settings): 59 s (126 k-points) and 66 s (144 k-points) on 4 vCPUs (AMD EPYC).", "r²SCAN single point with band energies (20 atoms, 352 k-points, bands at 276 k-points, spin-polarised): 3.5 min on 16 vCPUs (Intel Xeon).", "Together these used 36 vCPU-hours."]}}